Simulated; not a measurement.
{"title": "HF splitting its H–F bond over GeF₂ and O, with a second HF as the proton's relay, on fluorinated rutile GeO₂(110), with 5.6 terminal F and 5.6 bridging F per nm², at site 2", "sort": "a cation's further halogenation", "process": "chemical etching, by neutral molecules or atoms in a vacuum, with no ions, light or solvent", "equation": "*GeF₂ + *O + HF(g) + HF(g) → *GeF₂–F + *O–H + HF(g)", "notation": "A star marks an atom that is bound to the rest of the solid, a dot a dangling bond, and (g) one molecule or atom in the gas. A cation is written with every halogen that touches it, shared ones included, and without its other anions, so that isn't its valence.", "surface": "fluorinated rutile GeO₂(110), with 5.6 terminal F and 5.6 bridging F per nm².", "molecules": ["HF, hydrogen fluoride"], "series": [{"series": "A molecule parts over two of the surface's atoms (the etchant: HF; the surface: fluorinated rutile GeO₂(110), with 5.6 terminal F and 5.6 bridging F per nm²; the site: 2; the cation's halogens: F₂; the atoms to which its halves are drawn: Ge and O)", "what_changes": "the proton's relay", "here": "HF"}, {"series": "A molecule parts over two of the surface's atoms (the etchant: HF; the proton's relay: HF; the cation's halogens: F₂; the atoms to which its halves are drawn: a cation and O)", "what_changes": "the surface and its site", "here": "fluorinated rutile GeO₂(110), with 5.6 terminal F and 5.6 bridging F per nm²; site 2, Ge and O"}], "method": {"slab": "The slab was cut from the bulk crystal, with 4 trilayers, of which the lowest 2 are held. Some of the top layer's O were each exchanged for two F, at places that were sought with the learned potential PET-MAD and ranked in r²SCAN+rVV10. Its back has the same ending, which is held too. For this record DFT relaxed all but the 78 held atoms of the slab's 156 (Ge₄₈O₈₄F₂₄), in a periodic cell of 10.62 by 10.62 Å at 72° (1.07 nm²) that is 30 Å high. The cell's sides and the held atoms' places were set beforehand, with our DFT code, another plane-wave PAW code.", "dft": "Plane-wave PAW DFT in VASP 6.6.1, with a cutoff of 500 eV, the Γ point alone, Gaussian smearing of 0.01 eV and a dipole correction. Each gas is one molecule in a box, at the same cutoff. The PAW datasets are VASP's F_GW_new, Ge_d, H_GW and O_GW_new, whose projectors are applied in real space on slabs. Structures were converged on r²SCAN+rVV10's own forces, to 0.03 eV/Å unless a doubt says otherwise, by our optimiser, in which a learned potential only chooses the next point. Each energy is then a single point from a fresh start, with its total moment held at a whole number. Where a closed shell on a slab had orbitals that polarise easily, or a narrow gap, a start with opposed moments was tried too, and a triplet if that won, if the gap was narrow or, in r²SCAN+rVV10, if one atom had filled and empty levels close together. A molecule with a small gap was tried at other total moments. Other methods began from r²SCAN+rVV10's moments, and on a slab kept an open shell's total. The lowest state is given, and that search can miss a lower one. The values in HSE06-D3(BJ), rev-vdW-DF2 and RPBE are such single points on r²SCAN+rVV10's structures, and not those methods' own minima or saddles. RPBE has no dispersion term, so can put a state that dispersion binds, as it does a large adsorbed molecule, far too high. Short launches in RPBE start each run, seed its spins, and print the charges of r²SCAN+rVV10's orbitals, which they then hold still. Their energies and forces, of which VASP can warn, aren't used. HSE06's exact exchange is on VASP's coarser grid (PRECFOCK = Fast), which by an estimate puts about 1% of such cases off by 0.02 to 0.05 eV, or over 10% of a small value.", "search": "Paths were searched with the potential PET-MAD (PET-MAD-S 1.6, learned from r²SCAN without spin), with D3(BJ) added. From 4 choices of reacting atoms it relaxed 172 poses with the bonds half made, tried to climb from 22 of them to saddles, and drove the bonds from 16 other starts, and found 12 paths, repeats included. 3 of the lowest paths were then tried in DFT. The record gives one that runs downhill from the gas if there is one, and otherwise the lowest, preferring those without side reactions. Each saddle has a negative curvature in DFT, and was followed down on both sides. A lower path, or another reaction altogether, may exist. Any barrier between the gas and the path's start wasn't searched for in DFT. Beside those counts, a second search from 29 new starts, with another learned potential, offered DFT one further path. The path that is given came from it. The lowest product was also sought by a second search, from new starts.", "zero_point_terms": "They are harmonic, from the vibrations of 13 atoms at and around the reacting bonds, with all the others held. DFT's are from central differences of 0.03 Å, which soften the turning of an X–H, so that a free H₂'s or HF's reads up to about 200i cm⁻¹. "}, "known_errors": ["This sort of step hasn't been checked against measurements. Where 17 saddles from the same search were set against experiments, mostly for small molecules on silicon and metals, r²SCAN+rVV10's energy from the gas was off by 0.38 eV on average (70% of their mean size), and too low in 16. These checks, and any counts of repeated searches, are from calculations in our DFT code, another code. The quickest 26 of 28 steps that were searched afresh in both codes had the same sort of outcome, though in one a search found only a part of the path. Their r²SCAN+rVV10 barriers and other energies differed by a mean 0.018 eV (under 2%), and by at most 0.05 eV but for two reaction energies (0.13 and 0.28 eV), whose searches probably found different products. The other 2 weren't compared.", "In a random 44 steps with a whole barrier, a harder search from another seed moved that by a mean 0.04 eV (3%), and lowered no highest saddle by over 0.05 eV, but in two it found only a barrier 0.3 or 0.5 eV (5 or 48%) higher. Of eight with a partial or stray path, it lowered one by 1.05 eV (75% of those barriers' mean). Of 11 with no barrier, it gave a saddle in one. ", "Energies are electronic ones, extrapolated to no smearing, with no zero-point, thermal or entropy terms and no spin–orbit coupling. They hold for this slab and coverage, and the slab's size wasn't varied for this case."], "doubts": ["Binding on this face changes with the number of layers. On the bare slab, split water is bound about 0.1 eV (7%) more weakly than with five or six.", "Some of these results are doubtful; see the notes after them."], "reacting_bonds": {"mechanism_searched": "The molecule's F goes to Ge. Its H goes to O. The proton goes by way of a second HF, which takes it and gives up one of its own.", "site_and_mechanism": "over two bonded atoms", "bonds_to_form": ["Ge121–F157", "F159–H158", "O128–H160"], "bonds_to_break": ["F157–H158", "F159–H160"], "bonds_free_to_break_or_stay": ["Ge121–O128"]}, "outcome": "One saddle was found on the path. The step's largest rise is from the path's start to the products apart. The reacting atom loses a halogen on the way, so the path doesn't end in the named product.", "values": [{"quantity": "barrier, on a path to another product", "definition": "The energy of the saddle less that of the path's start.", "eV": {"r²SCAN+rVV10": 1.76, "HSE06-D3(BJ)": 1.96, "rev-vdW-DF2": 1.93, "RPBE": 2.61}, "agreement": "The slab's 3 methods with dispersion span 0.20 eV, or 11% of r²SCAN+rVV10's value.", "zero_point_term_to_add_eV": {"r²SCAN+rVV10": -0.06}}, {"quantity": "saddle's energy from the gas, on a path to another product", "definition": "The energy of the saddle less that of the reactants apart. It's negative where the saddle lies below the gas's level.", "eV": {"r²SCAN+rVV10": 1.01, "HSE06-D3(BJ)": 1.31, "rev-vdW-DF2": 1.29, "RPBE": 2.35}, "agreement": "The slab's 3 methods with dispersion agree on the sign, and span 0.30 eV, or 30% of r²SCAN+rVV10's value. RPBE, without dispersion, has the same sign as r²SCAN+rVV10.", "zero_point_term_to_add_eV": {"r²SCAN+rVV10": 0.09}}, {"quantity": "reverse barrier, with further reactions", "definition": "The energy of the saddle less that of the path's end. It isn't that of the equation as written, since other bonds have changed too (in the path's end, Ge121–F145 parted).", "eV": {"r²SCAN+rVV10": 0.14, "HSE06-D3(BJ)": 0.21, "rev-vdW-DF2": 0.1, "RPBE": 0.19}, "agreement": "The slab's 3 methods with dispersion span 0.11 eV, or 79% of r²SCAN+rVV10's value.", "zero_point_term_to_add_eV": {"r²SCAN+rVV10": -0.11}}, {"quantity": "largest rise, with further reactions", "definition": "Each method's own largest rise from one state to a later one, between the reactants and the products, among the states that it calculated. In r²SCAN+rVV10 it's from the path's start to the products apart. It isn't that of the equation as written, since other bonds have changed too (in the surface after the step, Ge121–F145 parted).", "eV": {"r²SCAN+rVV10": 2.04, "HSE06-D3(BJ)": 1.96, "rev-vdW-DF2": 2.17, "RPBE": 2.61}, "agreement": "The slab's 3 methods with dispersion span 0.21 eV, or 10% of r²SCAN+rVV10's value.", "zero_point_term_to_add_eV": {"r²SCAN+rVV10": 0.0}}, {"quantity": "adsorption energy", "definition": "The energy of the path's start less that of the reactants apart. It's negative where the gas binds, before it reacts. Only places near the reacting sites were searched.", "eV": {"r²SCAN+rVV10": -0.75, "HSE06-D3(BJ)": -0.65, "rev-vdW-DF2": -0.64, "RPBE": -0.26}, "agreement": "The slab's 3 methods with dispersion agree on the sign, and span 0.11 eV, or 15% of r²SCAN+rVV10's value. RPBE, without dispersion, has the same sign as r²SCAN+rVV10.", "zero_point_term_to_add_eV": {"r²SCAN+rVV10": 0.15}}, {"quantity": "reaction energy, with further reactions", "definition": "The energy of the products apart less that of the reactants apart. It's negative where the step releases energy. The surface after was relaxed from this path's end, and may not be in its lowest form. It isn't that of the equation as written, since other bonds have changed too (in the surface after the step, Ge121–F145 parted).", "eV": {"r²SCAN+rVV10": 1.29, "HSE06-D3(BJ)": 1.3, "rev-vdW-DF2": 1.54, "RPBE": 2.12}, "agreement": "The slab's 3 methods with dispersion agree on the sign, and span 0.25 eV, or 19% of r²SCAN+rVV10's value. RPBE, without dispersion, has the same sign as r²SCAN+rVV10.", "zero_point_term_to_add_eV": {"r²SCAN+rVV10": 0.15}}, {"quantity": "reaction energy before anything leaves, with further reactions", "definition": "The energy of the path's end less that of the reactants apart. It isn't that of the equation as written, since other bonds have changed too (in the path's end, Ge121–F145 parted).", "eV": {"r²SCAN+rVV10": 0.87, "HSE06-D3(BJ)": 1.1, "rev-vdW-DF2": 1.19, "RPBE": 2.16}, "agreement": "The slab's 3 methods with dispersion agree on the sign, and span 0.32 eV, or 37% of r²SCAN+rVV10's value. RPBE, without dispersion, has the same sign as r²SCAN+rVV10.", "zero_point_term_to_add_eV": {"r²SCAN+rVV10": 0.2}}, {"quantity": "desorption energy of what leaves, with further reactions", "definition": "The energy of the products apart less that of the path's end. It includes the surface's relaxation afterwards, and no barrier to it was searched for. It isn't that of the equation as written, since other bonds have changed too (in the surface after the step, Ge121–F145 parted; in the path's end, Ge121–F145 parted).", "eV": {"r²SCAN+rVV10": 0.42, "HSE06-D3(BJ)": 0.2, "rev-vdW-DF2": 0.34, "RPBE": -0.05}, "agreement": "The slab's 3 methods with dispersion agree on the sign, and span 0.22 eV, or 52% of r²SCAN+rVV10's value. RPBE, without dispersion, has the opposite sign to r²SCAN+rVV10.", "zero_point_term_to_add_eV": {"r²SCAN+rVV10": -0.05}}], "states": {"about": "All of these are r²SCAN+rVV10's, unless a key names another method. An atom's number is its place in the cell, and a bonded neighbour is any atom within about 1.3 times the sum of the covalent radii, which at a saddle can be a mere contact. Energies count from the surface before the step, with any arriving gas far away. An imaginary wavenumber is from DFT's curvature along a direction that the optimiser's model gave, so its size is roughly a lower limit. Stiff vibrations are the harmonic ones above 1300 cm⁻¹, of the atoms around the reacting bonds alone. A slab's gap and edges are those of the whole thin slab at its k-points, surface states and underside included, so they aren't the material's own. Where a molecule has no bound empty level, its LUMO is a state of its box. The dipole is the whole cell's, and is positive where its positive end is on top. Bader's charges are from VASP's smooth valence density, in basins that critic2 found, and in tests lay up to 0.23 e from those of our DFT code (about 6% of Si's, and 10% of H's). ", "in_order": [{"state": "the surface before the step", "is": "a minimum", "lengths_Å": {"Ge121–O128": 1.86}, "bonded_neighbours_Å": {"Ge121": "O115 1.84, O117 1.84, O133 1.86, O128 1.86, F147 1.92, F145 1.92", "O128": "Ge121 1.86, Ge141 1.91, Ge144 1.91"}, "bader_charges_e": {"Ge121": 2.63, "O128": -1.28}, "gap_eV": {"r²SCAN+rVV10": 2.75, "HSE06-D3(BJ)": 4.05}, "band_edges_from_the_vacuum_eV": {"r²SCAN+rVV10": {"highest_filled": -9.76, "lowest_empty": -7.01}, "HSE06-D3(BJ)": {"highest_filled": -10.79, "lowest_empty": -6.74}}, "dipole_e_Å": -0.02}, {"state": "the first arriving gas", "is": "a molecule of HF", "lengths_Å": {"F157–H158": 0.92}, "stiff_vibrations_per_cm": [4055], "bonded_neighbours_Å": {"F157": "H158 0.92", "H158": "F157 0.92"}, "bader_charges_e": {"F157": -0.77, "H158": 0.77}, "homo_lumo_gap_eV": {"r²SCAN+rVV10": 9.72, "HSE06-D3(BJ)": 10.73}}, {"state": "the second arriving gas", "is": "a molecule of HF", "lengths_Å": {"F159–H160": 0.92}, "stiff_vibrations_per_cm": [4055], "bonded_neighbours_Å": {"F159": "H160 0.92", "H160": "F159 0.92"}, "bader_charges_e": {"F159": -0.77, "H160": 0.77}, "homo_lumo_gap_eV": {"r²SCAN+rVV10": 9.72, "HSE06-D3(BJ)": 10.73}}, {"state": "the path's start", "is": "a minimum", "energy_eV": -0.75, "lengths_Å": {"Ge121–F157": 3.42, "F159–H158": 1.64, "O128–H160": 3.33, "F157–H158": 0.94, "F159–H160": 0.94, "Ge121–O128": 1.87}, "stiff_vibrations_per_cm": [3606, 3726], "bonded_neighbours_Å": {"Ge121": "O115 1.85, O117 1.85, O133 1.86, O128 1.87, F145 1.91, F147 1.92", "O128": "Ge121 1.87, Ge141 1.90, Ge144 1.91", "F157": "H158 0.94", "H158": "F157 0.94", "F159": "H160 0.94", "H160": "F159 0.94"}, "bader_charges_e": {"Ge121": 2.63, "O128": -1.27, "F157": -0.8, "H158": 0.79, "F159": -0.78, "H160": 0.79, "sum over the atoms from the gas": 0.0}, "gap_eV": {"r²SCAN+rVV10": 2.62, "HSE06-D3(BJ)": 4.05}, "dipole_e_Å": -0.23}, {"state": "the saddle", "is": "a saddle", "energy_eV": 1.01, "lengths_Å": {"Ge121–F157": 1.81, "F159–H158": 1.01, "O128–H160": 1.29, "F157–H158": 1.36, "F159–H160": 1.15, "Ge121–O128": 1.96}, "angles_deg": {"H158–F157–Ge121": 113, "O128–Ge121–F157": 94, "F157–H158–F159": 153, "H160–F159–H158": 96, "F159–H160–O128": 162, "Ge121–O128–H160": 102}, "imaginary_wavenumber_per_cm": 646, "stiff_vibrations_per_cm": [1633, 2655], "bonded_neighbours_Å": {"Ge121": "F157 1.81, O115 1.82, O117 1.82, O133 1.84, O128 1.96", "O128": "Ge121 1.96, Ge141 2.05, Ge144 2.05", "F157": "Ge121 1.81", "H158": "F159 1.01", "F159": "H158 1.01, H160 1.15", "H160": "F159 1.15"}, "bader_charges_e": {"Ge121": 2.55, "O128": -1.27, "F157": -0.67, "H158": 0.79, "F159": -0.74, "H160": 0.71}, "gap_eV": {"r²SCAN+rVV10": 2.8, "HSE06-D3(BJ)": 4.11}, "dipole_e_Å": 0.03, "other_bonds_since_the_reactants": "Ge121–F145 and Ge121–F147 parted"}, {"state": "the path's end", "is": "a minimum", "energy_eV": 0.87, "lengths_Å": {"Ge121–F157": 1.74, "F159–H158": 0.94, "O128–H160": 1.04, "F157–H158": 1.73, "F159–H160": 1.56, "Ge121–O128": 2.02}, "stiff_vibrations_per_cm": [1342, 2552, 3730], "bonded_neighbours_Å": {"Ge121": "F157 1.74, F147 2.13, O115 1.82, O133 1.83, O117 1.84, O128 2.02", "O128": "H160 1.04, Ge121 2.02, Ge141 2.05, Ge144 2.10", "F157": "Ge121 1.74", "H158": "F159 0.94", "F159": "H158 0.94", "H160": "O128 1.04"}, "bader_charges_e": {"Ge121": 2.58, "O128": -1.31, "F157": -0.68, "H158": 0.81, "F159": -0.78, "H160": 0.72}, "gap_eV": {"r²SCAN+rVV10": 2.81, "HSE06-D3(BJ)": 4.11}, "dipole_e_Å": -0.07, "other_bonds_since_the_reactants": "Ge121–F145 parted"}, {"state": "the surface after the step", "is": "a minimum", "lengths_Å": {"Ge121–F157": 1.71, "O128–H160": 1.0, "Ge121–O128": 2.03}, "stiff_vibrations_per_cm": [3327], "bonded_neighbours_Å": {"Ge121": "F157 1.71, F147 2.28, O133 1.81, O115 1.82, O117 1.82, O128 2.03", "O128": "H160 1.00, Ge141 2.01, Ge121 2.03, Ge144 2.07", "F157": "Ge121 1.71", "H160": "O128 1.00"}, "bader_charges_e": {"Ge121": 2.58, "O128": -1.32, "F157": -0.65, "H160": 0.73}, "gap_eV": {"r²SCAN+rVV10": 2.82, "HSE06-D3(BJ)": 4.12}, "band_edges_from_the_vacuum_eV": {"r²SCAN+rVV10": {"highest_filled": -10.08, "lowest_empty": -7.26}, "HSE06-D3(BJ)": {"highest_filled": -11.12, "lowest_empty": -7.0}}, "dipole_e_Å": -0.21, "other_bonds_since_the_reactants": "Ge121–F145 parted"}, {"state": "the leaving gas", "is": "a molecule of HF", "lengths_Å": {"F159–H158": 0.92}, "stiff_vibrations_per_cm": [4049], "bonded_neighbours_Å": {"H158": "F159 0.92", "F159": "H158 0.92"}, "bader_charges_e": {"H158": 0.75, "F159": -0.75}, "homo_lumo_gap_eV": {"r²SCAN+rVV10": 9.72, "HSE06-D3(BJ)": 10.72}}]}, "structures": {"about": "Positions in Å of the reacting groups and the atoms that hold them, with the vacuum along +z. The minima and saddles are r²SCAN+rVV10's. The slab is periodic in its plane, so two bonded atoms may be printed a cell apart.", "the path's start": "O115 6.97 5.04 15.92; O117 4.66 3.36 15.92; Ge121 5.81 4.21 17.09; O128 6.90 2.69 17.19; O133 4.72 5.71 17.18; Ge141 6.47 0.84 17.26; Ge144 8.80 2.52 17.28; F145 7.00 5.05 18.33; F147 4.63 3.34 18.33; F157 5.65 4.45 20.50; H158 6.07 3.70 20.86; F159 6.82 2.27 21.18; H160 6.86 1.75 20.39", "the saddle": "O115 7.01 4.96 16.06; O117 4.72 3.30 16.06; Ge121 5.76 4.28 17.20; O128 6.89 2.72 17.59; O133 4.69 5.76 16.98; Ge141 6.47 0.74 17.27; Ge144 8.89 2.49 17.27; F145 7.60 5.26 18.61; F147 4.25 2.85 18.60; F157 5.48 4.66 18.94; H158 6.11 3.80 19.78; F159 6.69 3.00 19.97; H160 6.89 2.72 18.88", "the path's end": "O115 7.01 4.95 16.14; O117 4.73 3.29 15.99; Ge121 5.68 4.28 17.20; O128 6.88 2.71 17.59; O133 4.64 5.76 16.95; Ge141 6.48 0.72 17.27; Ge144 8.94 2.47 17.26; F145 7.93 5.29 18.81; F147 4.39 3.10 18.43; F157 5.77 4.85 18.85; H158 6.41 3.86 20.11; F159 6.70 2.96 20.15; H160 6.90 2.69 18.63"}, "notes_on_the_results": {"doubts": ["By the path's end, Ge121–F145 parted too. The equation doesn't show that, and the energies include it."]}, "run_times": ["search for the step's paths with the learned potential PET-MAD and D3(BJ) (160 atoms): 5,863 s on 16 vCPUs (AMD EPYC).", "starts for a second search with the learned potential PET-MAD and D3(BJ) (160 atoms): 477 s on 8 vCPUs (AMD EPYC).", "searches for saddles and their ends with a learned potential, and not DFT (160 atoms): 142 s on one shared H100.", "single points on a second search's paths with the learned potential PET-MAD and D3(BJ) (160 atoms): 123 s on 4 vCPUs (AMD EPYC).", "r²SCAN+rVV10 relaxation in VASP, with the learned potential PET-MAD choosing the steps, 5 runs (156 to 160 atoms): 754 to 1,478 s each on 32 vCPUs (AMD EPYC, Intel Xeon).", "r²SCAN+rVV10 single point in VASP, after a rough start in RPBE, 8 runs (156 to 160 atoms): 532 to 925 s each on 32 vCPUs (AMD EPYC).", "r²SCAN+rVV10 relaxation of a molecule in VASP, with the learned potential PET-MAD choosing the steps, 2 runs (2 atoms): 112 to 132 s each on 8 vCPUs (AMD EPYC, Intel Xeon).", "r²SCAN+rVV10 single point of a molecule in VASP, after a rough start in RPBE, 2 runs (2 atoms): 84 to 94 s each on 8 vCPUs (AMD EPYC).", "r²SCAN+rVV10 search for saddles and their ends in VASP, with the learned potential PET-MAD choosing the steps (160 atoms): 9,966 s on 32 vCPUs (AMD EPYC).", "search for the lowest product with the learned potential PET-MAD and D3(BJ), 2 runs (158 to 160 atoms): 379 to 487 s each on 16 vCPUs (Intel Xeon).", "first guesses at the step's saddles with the learned potential PET-MAD and D3(BJ) (158 atoms): 281 s on 16 vCPUs (AMD EPYC).", "relaxations with a learned potential, and not DFT (158 atoms): 38 s on one shared H100.", "rev-vdW-DF2 single point of a molecule in VASP, after a rough start in RPBE, 2 runs (2 atoms): 34 s each on 8 vCPUs (AMD EPYC, Intel Xeon).", "RPBE single point of a molecule in VASP, after a rough start in RPBE, 2 runs (2 atoms): 20 s each on 8 vCPUs (AMD EPYC, Intel Xeon).", "HSE06-D3(BJ) single point of a molecule in VASP, after a rough start in RPBE, 2 runs (2 atoms): 20 to 30 s each on 8 vCPUs (AMD EPYC, Intel Xeon).", "rev-vdW-DF2 single point in VASP, after a rough start in RPBE, 5 runs (156 to 160 atoms): 581 to 900 s each on 16 vCPUs (AMD EPYC, Intel Xeon).", "RPBE single point in VASP, after a rough start in RPBE, 5 runs (156 to 160 atoms): 427 to 745 s each on 16 vCPUs (AMD EPYC, Intel Xeon).", "HSE06-D3(BJ) single point in VASP, after a rough start in RPBE, 5 runs (156 to 160 atoms): 1,110 to 2,255 s each on 32 vCPUs (AMD EPYC).", "r²SCAN+rVV10 force constants by finite differences in VASP, 5 runs (156 to 160 atoms): 13,743 to 21,914 s each on 32 vCPUs (AMD EPYC, Intel Xeon).", "r²SCAN+rVV10 force constants by finite differences in VASP, 2 runs (2 atoms): 263 to 282 s each on 8 vCPUs (AMD EPYC, Intel Xeon)."]}